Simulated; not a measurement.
{"formula": "CaAc2RhO6", "space_group": "P2_1/c", "property": "refractive index and optical absorption", "method": {"name": "r²SCAN by independent particles, moved to HSE06's gap, without excitons, local fields, phonons or spin–orbit coupling", "program": "dft", "known_error": "We have no test on magnets, and in our tests on 54 other crystals with direct gaps over 1.2 eV, it missed the refractive index measured below the gap by 3% on average."}, "notes": ["Spin–orbit coupling, which is left out, may change the gap and this spectrum.", "The onsets share the error of HSE06's gap. In our one test on a magnet of a 4d or 5d metal HSE06's gap was about 2 eV wider than the measured one, and in 44 magnetic insulators of 3d metals it missed by 0.7 eV on average.", "Coordinates of k are in the reciprocal axes of the conventional cell.", "The remaining notes are on the crystal's structure and ground state.", "The magnetic orders were compared without spin–orbit coupling, which is strong on Rh, and can change which is lowest.", "r²SCAN can choose the wrong magnetic order, or give one to a crystal that really has none."], "caution": "Some of these results are doubtful; see the notes after them.", "structure": {"cell": {"a": 5.839, "b": 5.936, "c": 10.068, "beta": 125.31}, "sites": [["Ca", "2a", 0, 0, 0], ["Rh", "2d", 0.5, 0, 0.5], ["Ac", "4e", 0.2611, 0.0449, 0.7494], ["O", "4e", 0.1822, 0.0229, 0.2669], ["O", "4e", 0.2676, 0.6979, 0.0466], ["O", "4e", 0.3567, 0.2267, 0.0467]], "relaxed_in": "r²SCAN", "starting_structure": "a calculated one from the Alexandria database"}, "values": {"refractive_index_at_long_wavelengths": 2.39, "electronic_permittivity": 5.69, "refractive_index_at_589_nm": 1.21, "refractive_index_at_589_nm_by_polarisation": {"at 18° from c": 1.12, "along b": 1.38, "at 17° from a": 1.25}, "birefringence_at_long_wavelengths": 0.171, "birefringence_at_589_nm": 0.259, "abbe_number": null, "onset_of_direct_absorption_at_1_per_μm_eV": 1.7, "onset_above_band_gap_eV": 0.03, "onset_of_direct_absorption_at_10_per_μm_eV": 1.84, "direct_absorption_at_589_nm_per_μm": 37, "efficiency_of_an_ideal_solar_cell_0.5_μm_thick_by_direct_absorption_percent": 20.5}, "ground_state": {"method": "r²SCAN", "program": "dft", "energy_above_hull_meV_per_atom": 0, "magnetic_order": "ferromagnetic"}, "notes_on_the_results": {"notes": ["Every transition is moved up by 1.47 eV, which makes the least direct gap 1.69 eV, as in HSE06. That is also its band gap, to within 0.02 eV.", "The transition across r²SCAN's least direct gap, at a point near k = (0.49, 0.42, −0.98), is forbidden or nearly so: its Kane energy 2|p|²/m is under 0.01 eV. No transition at that point up to 3.0 eV higher has a mean Kane energy of 1 eV.", "The polarisations' onsets lie close together: their spread, from where one reaches 1 per μm to where all do, is 0.08 eV.", "Up to 9 eV, the mean ε₂, smoothed by 0.1 eV, has 5 peaks, of which the lowest in energy and the most prominent are 8.9 at 2.0 eV, 2.2 at 3.5 eV, 4.7 at 6.4 eV and 6.3 at 8.0 eV.", "Light of 589 nm lies above the direct gap, so the index there is the real part of a complex one, which we haven't tested and which can change fast with the wavelength. The mean index doesn't rise from 656 nm to 486, where it is 3.87 and 1.91, so it has no Abbe number.", "Sunlight (AM1.5G) offers 23.1 mA/cm² above the band gap of 1.68 eV, of which a film 500 nm thick on a mirror, with no reflection at its front, absorbs 16.3. With only the radiative loss of a perfect absorber with that gap, a film's efficiency would be 20.5%. That is as uncertain as the absorption near the edge.", "The shift exceeds the gap that it corrects, so the strength of the absorption near the edge is uncertain. Where that absorption is strong, the index is uncertain too, even at long wavelengths. In a magnet one shift for all transitions is crude, and those within an ion's own shell, which colour many such crystals, are missing.", "HSE06 can hold up moments and open a false gap in a compound of a 4d or 5d metal that is really a metal, as many ruthenates and molybdates are.", "The remaining notes are on the crystal's structure and ground state.", "Without a U, the gap in r²SCAN of a compound with moments on an open d shell can be several times too narrow."]}, "run_times": {"this_property": ["HSE06 single point with band energies (20 atoms, 24 k-points, bands at 8 k-points, spin-polarised): 97 s on 32 vCPUs (Intel Xeon).", "r²SCAN single point with independent-particle optics, 2 runs (20 atoms, 160 k-points, spin-polarised): 2.7 min (1 k-point for the optics, 92 empty bands) and 23 min (129 empty bands, k·p interpolation between the k-points) on 16 vCPUs (Intel Xeon).", "Together these used 7.6 vCPU-hours."]}}